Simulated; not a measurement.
{"material": "amorphous SiO₂/largely crystalline HfO₂ with an oxide layer of Ge, at 3.6×10¹⁴ cations/cm²", "family": "thinner and thicker dipole layers between amorphous silica and largely crystalline hafnia", "design": {"dopant": "Ge", "codopant": null, "share": 50, "cations": 4}, "added_cations_1e14_per_cm2": {"Ge": 3.63}, "method": "Learned potentials made this structure. NEP89 quenched the two films, and PET-MAD relaxed them, and then, with every mass set to 25 u, melted the middle of the stack at 5000 K, held it at 3200 K for 4.5 ps, cooled it to 1400 K in 9 ps and then to 100 K, and relaxed it. r²SCAN at 500 eV (PAW, Γ point, dipole correction) then relaxed it for up to 12 steps, towards 0.12 eV/Å. Atoms tagged 0 stayed where the potentials put them, and those tagged 2 moved as one body. The undoped stacks' and crystalline oxides' values were calculated beforehand in the DFT code, with the same PAW files. A threshold shift is the vacuum step of a blank, which is the same stack with a layer of HfO₂, less this stack's. The blank's layer has as many cations as this one. What HSE06 adds to the blank is taken from a blank with eight. No cell was tested for whether bonds still join the silica to the hafnia.", "check_against_measurements": "At this dose the method failed its check. With La, Al and Y, mean shifts from the blank were 0.165 V off, where predicting no shift gives 0.166, though the three came out in the measured order. From the stack with no layer, which wasn't the check's zero, they were 0.05 V off. The measured values were interpolated or scaled from other doses, and the other elements and quantities are unchecked at this one. No measured shift was compared for Ge.", "limits": "There is no silicon channel, gate metal or fixed charge, and the layer was put at the interface by hand. The potentials have no explicit long-range electrostatics. PET-MAD's energies favour large dipoles more than r²SCAN's do, so it probably exaggerates differences between layers. The slab's free faces can set its gap. The melt's height is fixed by an assumed volume for each oxide, which the added thickness mostly repeats.", "note": "This is one small glass. Its step scatters from glass to glass by 0.6 to 1.2 V, depending on the layer, so only the mean of many is a prediction. A state's shares are as the DFT code divides it among the atoms, and another division would give other shares.", "zero_of_the_shifts": "The blank only adds HfO₂ to HfO₂, which should shift nothing, yet its vacuum step lies 0.21 ± 0.05 V from that of the stack with no layer, for an unknown cause. So the zero of these shifts is unsure by about that much, and those from the blank were mostly more negative than the measured ones.", "threshold_shift_of_all_cells_V": {"mean": 0.013, "standard_error": 0.075, "cells": 125, "mean_from_the_stack_with_no_layer": 0.232}, "r2SCAN": {"vacuum_step_hafnia_less_silica_eV": -1.904, "slab_gap_eV": 3.757, "highest_filled_state_shares": {"O": 0.95, "Si": 0.05, "Hf": 0.0, "Ge": 0.0}, "lowest_empty_state_shares": {"O": 0.49, "Si": 0.01, "Hf": 0.28, "Ge": 0.22}, "threshold_shift_V": -0.088, "largest_force_left_eV_per_angstrom": 0.114, "dopants": {"Ge": {"effective_coordination_number": 4.21, "oxygen_bond_angstrom": 1.794, "share_of_its_oxygens_on_Si": 0.23, "share_of_its_oxygens_on_Hf": 0.54}}, "Si_O_Si_bridges": 43, "oxygens_on_one_Si": 10, "O_O_bonds": 0}, "structure_from_the_learned_potentials": {"cell_angstrom": [10.5, 10.5, 28.0], "elements": "O O O Si O Si O Si O O O Si Si O Si O Si O O Si O O O Si Si O O O Si Si O Si O Si O Si O Si O Si O O Si O Si O O O O Si O O O O O O O O O O Si O Si O Si O O O O O Si O Hf Hf O Hf O O O O O O Hf O Hf Hf O Hf O Hf O O O O O Hf Hf Hf O O Hf O Hf O O O O Hf Hf O O O Hf O O O Hf O O Hf O O O Hf O O O O O O Hf O Hf O O O Hf O O Hf O O Hf O O O Ge Ge O Ge O O O O Ge O", "tags": "111010011010001111101001000000111001010101100100101101010011110010001110222112122122121111221112111212121121212122121122212221212111212212121221111111111111", "positions_angstrom": [[2.864, 5.393, 9.881], [1.925, 3.238, 14.283], [3.746, 10.478, 9.344], [3.048, 6.274, 8.535], [6.5, 7.925, 10.124], [3.704, 4.766, 6.07], [3.866, 1.414, 7.581], [3.225, 9.197, 15.61], [3.32, 9.53, 12.231], [5.513, 8.206, 5.456], [7.182, 6.059, 11.927], [8.765, 9.824, 6.388], [5.03, 0.634, 8.397], [2.208, 0.648, 5.632], [2.01, 8.788, 11.675], [3.086, 7.79, 14.845], [5.626, 7.052, 9.096], [9.881, 10.23, 10.762], [8.792, 1.694, 9.769], [8.962, 6.721, 6.579], [5.423, 5.604, 9.846], [8.94, 5.704, 7.859], [10.147, 10.12, 5.544], [4.231, 4.816, 10.589], [7.987, 1.631, 8.375], [7.657, 6.452, 5.609], [0.04, 3.918, 9.016], [5.44, 9.821, 7.506], [5.764, 9.775, 5.899], [8.961, 4.293, 8.656], [2.191, 7.196, 11.666], [9.635, 9.369, 12.088], [1.14, 1.079, 9.368], [3.611, 1.467, 5.98], [2.461, 5.691, 5.467], [7.137, 7.665, 11.626], [8.666, 0.412, 7.578], [7.751, 4.637, 11.387], [1.766, 6.825, 7.714], [2.056, 10.269, 9.02], [6.324, 6.992, 7.653], [7.81, 4.489, 9.774], [2.315, 5.733, 12.226], [6.371, 1.542, 8.448], [6.106, 6.777, 6.047], [0.211, 2.341, 11.292], [8.414, 3.063, 7.726], [5.112, 5.533, 5.644], [1.753, 9.116, 10.107], [1.471, 6.856, 6.105], [2.05, 9.614, 16.665], [0.651, 9.006, 12.565], [4.819, 0.511, 5.304], [3.872, 5.254, 12.12], [8.879, 8.308, 6.984], [4.574, 3.238, 10.699], [3.632, 4.993, 7.691], [3.628, 3.132, 5.658], [9.937, 5.86, 14.462], [9.344, 4.492, 11.667], [10.273, 1.181, 10.251], [6.193, 8.524, 12.632], [1.202, 9.896, 6.05], [1.726, 8.403, 5.57], [5.45, 2.569, 11.93], [1.096, 9.805, 7.654], [4.09, 7.516, 8.734], [7.354, 10.024, 5.571], [6.806, 3.474, 12.036], [1.302, 4.645, 11.612], [0.124, 3.884, 10.831], [10.402, 6.494, 5.838], [4.147, 9.398, 22.262], [9.404, 9.394, 22.274], [5.294, 0.645, 22.696], [3.094, 9.301, 18.6], [1.651, 4.444, 19.036], [0.368, 2.393, 20.878], [8.693, 8.113, 11.668], [5.619, 5.897, 20.877], [5.29, 4.148, 22.692], [4.073, 4.08, 18.474], [4.143, 5.895, 22.262], [8.15, 2.394, 20.692], [5.336, 0.746, 16.369], [1.485, 0.645, 21.16], [6.822, 1.931, 16.82], [5.064, 10.131, 12.968], [9.706, 0.534, 15.763], [8.17, 5.65, 18.583], [0.371, 9.395, 20.879], [8.145, 5.897, 20.691], [4.231, 0.7, 18.189], [6.859, 4.212, 19.025], [10.21, 3.645, 15.674], [1.48, 7.644, 21.156], [8.253, 10.007, 15.009], [3.117, 2.364, 18.456], [7.276, 7.607, 18.955], [2.854, 0.65, 22.635], [0.359, 0.329, 17.328], [0.047, 7.64, 22.69], [3.215, 5.885, 18.613], [5.29, 7.646, 22.693], [4.459, 9.109, 16.743], [6.877, 0.625, 19.152], [8.108, 0.646, 22.653], [5.85, 7.679, 17.385], [4.144, 2.395, 22.264], [4.569, 7.679, 18.934], [2.893, 5.892, 20.673], [6.331, 0.144, 14.629], [1.481, 4.143, 21.157], [2.899, 9.406, 20.675], [6.987, 9.425, 16.989], [5.625, 9.398, 20.883], [7.752, 2.343, 18.508], [3.816, 10.382, 14.712], [2.85, 4.147, 22.631], [9.402, 2.391, 22.274], [0.365, 5.892, 20.874], [9.802, 6.063, 17.325], [8.105, 7.646, 22.648], [6.735, 4.146, 21.174], [0.047, 4.142, 22.692], [1.843, 5.327, 16.297], [2.897, 2.393, 20.674], [8.67, 8.103, 15.178], [2.851, 7.647, 22.625], [9.29, 1.006, 18.451], [8.247, 9.626, 18.611], [4.218, 6.448, 16.828], [9.399, 5.892, 22.273], [7.349, 6.248, 16.704], [8.104, 4.145, 22.648], [8.154, 9.403, 20.692], [0.396, 4.098, 17.47], [0.051, 0.642, 22.695], [1.967, 7.629, 18.947], [6.739, 0.647, 21.177], [9.249, 3.853, 18.506], [5.624, 2.396, 20.884], [6.734, 7.646, 21.174], [8.836, 10.222, 13.177], [1.948, 5.781, 13.835], [4.018, 2.296, 16.101], [3.213, 6.088, 15.358], [3.646, 3.207, 14.629], [9.949, 9.119, 17.858], [9.008, 6.541, 15.786], [5.701, 0.998, 11.663], [1.393, 2.311, 17.4], [4.294, 4.834, 14.794], [4.593, 2.458, 13.339], [0.778, 4.612, 14.69], [1.762, 0.395, 19.04]]}, "structure_after_r2SCAN": {"cell_angstrom": [10.5, 10.5, 28.0], "elements": "O O O Si O Si O Si O O O Si Si O Si O Si O O Si O O O Si Si O O O Si Si O Si O Si O Si O Si O Si O O Si O Si O O O O Si O O O O O O O O O O Si O Si O Si O O O O O Si O Hf Hf O Hf O O O O O O Hf O Hf Hf O Hf O Hf O O O O O Hf Hf Hf O O Hf O Hf O O O O Hf Hf O O O Hf O O O Hf O O Hf O O O Hf O O O O O O Hf O Hf O O O Hf O O Hf O O Hf O O O Ge Ge O Ge O O O O Ge O", "tags": "111010011010001111101001000000111001010101100100101101010011110010001110222112122122121111221112111212121121212122121122212221212111212212121221111111111111", "positions_angstrom": [[2.887, 5.385, 9.886], [2.105, 3.126, 14.305], [3.759, 10.477, 9.343], [3.048, 6.274, 8.535], [6.531, 7.925, 10.111], [3.704, 4.766, 6.07], [3.866, 1.414, 7.581], [3.459, 9.076, 15.683], [3.436, 9.547, 12.234], [5.513, 8.206, 5.456], [7.222, 6.075, 11.917], [8.765, 9.824, 6.388], [5.03, 0.634, 8.397], [2.208, 0.648, 5.632], [2.127, 8.78, 11.69], [3.315, 7.669, 14.915], [5.631, 7.053, 9.097], [9.928, 10.267, 10.814], [8.815, 1.687, 9.763], [8.962, 6.721, 6.579], [5.438, 5.609, 9.859], [8.94, 5.704, 7.859], [10.147, 10.12, 5.544], [4.255, 4.791, 10.584], [7.987, 1.631, 8.375], [7.657, 6.452, 5.609], [0.04, 3.918, 9.016], [5.44, 9.821, 7.506], [5.764, 9.775, 5.899], [8.961, 4.293, 8.656], [2.348, 7.193, 11.765], [9.73, 9.332, 12.091], [1.175, 1.062, 9.383], [3.611, 1.467, 5.98], [2.461, 5.691, 5.467], [7.207, 7.677, 11.596], [8.666, 0.412, 7.578], [7.774, 4.648, 11.381], [1.766, 6.825, 7.714], [2.075, 10.246, 9.028], [6.324, 6.992, 7.653], [7.806, 4.479, 9.772], [2.378, 5.706, 12.284], [6.371, 1.542, 8.448], [6.106, 6.777, 6.047], [0.252, 2.371, 11.278], [8.414, 3.063, 7.726], [5.112, 5.533, 5.644], [1.816, 9.078, 10.12], [1.471, 6.856, 6.105], [2.301, 9.454, 16.773], [0.752, 8.987, 12.556], [4.819, 0.511, 5.304], [3.91, 5.171, 12.131], [8.879, 8.308, 6.984], [4.629, 3.209, 10.692], [3.632, 4.993, 7.691], [3.628, 3.132, 5.658], [10.068, 5.658, 14.522], [9.364, 4.503, 11.647], [10.304, 1.2, 10.253], [6.296, 8.543, 12.628], [1.202, 9.896, 6.05], [1.726, 8.403, 5.57], [5.528, 2.533, 11.902], [1.096, 9.805, 7.654], [4.09, 7.516, 8.734], [7.354, 10.024, 5.571], [6.843, 3.487, 12.053], [1.307, 4.69, 11.639], [0.152, 3.914, 10.823], [10.402, 6.494, 5.838], [4.466, 9.262, 22.357], [9.723, 9.257, 22.369], [5.613, 0.509, 22.791], [3.367, 9.161, 18.688], [1.931, 4.297, 19.117], [0.687, 2.257, 20.973], [8.774, 8.1, 11.614], [5.938, 5.761, 20.972], [5.609, 4.012, 22.786], [4.347, 3.934, 18.568], [4.462, 5.758, 22.357], [8.469, 2.257, 20.786], [5.554, 0.676, 16.426], [1.804, 0.509, 21.255], [7.074, 1.801, 16.91], [5.182, 10.145, 12.996], [9.942, 0.28, 15.843], [8.432, 5.519, 18.669], [0.69, 9.258, 20.974], [8.464, 5.76, 20.786], [4.49, 0.589, 18.259], [7.14, 4.083, 19.121], [10.444, 3.474, 15.778], [1.799, 7.508, 21.251], [8.421, 9.855, 15.087], [3.351, 2.232, 18.552], [7.543, 7.477, 19.043], [3.173, 0.514, 22.73], [0.61, 0.177, 17.404], [0.366, 7.503, 22.784], [3.494, 5.735, 18.695], [5.608, 7.509, 22.788], [4.719, 8.991, 16.785], [7.163, 0.494, 19.25], [8.427, 0.509, 22.748], [6.103, 7.552, 17.448], [4.463, 2.258, 22.359], [4.857, 7.556, 19.006], [3.212, 5.755, 20.768], [6.496, 0.048, 14.698], [1.8, 4.007, 21.252], [3.218, 9.27, 20.769], [7.254, 9.283, 17.065], [5.944, 9.262, 20.978], [8.024, 2.212, 18.591], [3.968, 10.28, 14.771], [3.169, 4.01, 22.725], [9.721, 2.254, 22.369], [0.684, 5.756, 20.969], [10.025, 5.922, 17.367], [8.424, 7.509, 22.742], [7.054, 4.009, 21.268], [0.366, 4.006, 22.787], [2.064, 5.19, 16.369], [3.216, 2.256, 20.768], [8.842, 7.939, 15.233], [3.17, 7.511, 22.72], [9.548, 0.883, 18.488], [8.51, 9.485, 18.699], [4.441, 6.318, 16.892], [9.718, 5.755, 22.368], [7.557, 6.092, 16.79], [8.423, 4.008, 22.742], [8.473, 9.266, 20.787], [0.656, 3.962, 17.546], [0.37, 0.506, 22.789], [2.258, 7.49, 19.053], [7.058, 0.51, 21.272], [9.523, 3.728, 18.603], [5.943, 2.259, 20.978], [7.053, 7.51, 21.269], [8.949, 10.099, 13.251], [2.079, 5.688, 13.911], [4.241, 2.201, 16.123], [3.409, 5.969, 15.424], [3.822, 3.098, 14.651], [10.243, 8.978, 18.033], [9.183, 6.38, 15.847], [5.826, 0.968, 11.629], [1.629, 2.16, 17.497], [4.473, 4.723, 14.812], [4.712, 2.325, 13.335], [0.954, 4.47, 14.758], [2.048, 0.261, 19.138]]}, "run_times": ["melt and quench of 2 cells with the learned potential PET-MAD, 64 runs (156 atoms): 2,518 to 5,607 s each on 4 vCPUs (AMD EPYC, Intel Xeon).", "r²SCAN relaxation, 128 runs (156 atoms): 89 to 1,239 s each on 16 vCPUs (AMD EPYC, Intel Xeon).", "HSE06 single point, 3 runs (156 atoms): 444 to 1,556 s each on 16 vCPUs (AMD EPYC, Intel Xeon)."]}